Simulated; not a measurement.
{"formula": "CoCl2", "space_group": "R-3m", "property": "relaxed structure and ground state", "method": {"name": "B3LYP", "program": "dft", "in_general": "The crystal is relaxed with density functional theory in a plane-wave PAW code, using B3LYP, a hybrid functional that was fitted to molecules, with a fifth of exact exchange, with spin. DFT starts from a learned potential's guess (PET-MAD or PET-OMat) where that lies near the starting structure, and from the starting structure too where the guess goes far. A few collinear magnetic orders are tried wherever a moment survives, and the relaxation keeps the starting symmetry unless such an order lowers it. All this is at 0 K, for perfectly ordered crystals, without zero-point energy, spin–orbit coupling, a Hubbard U or long-range dispersion forces. Here r²SCAN relaxes each crystal first and searches its magnetic orders. B3LYP then relaxes it again on a coarser k-mesh, and its energy is corrected to the usual mesh by the change that r²SCAN shows between the two. In HSE06, where we tested it, that leaves an error of about 2 meV per atom in an insulator, and up to 20 in a metal. Where both functionals give a crystal no moments and a gap of over 0.15 eV, and r²SCAN shows that the coarser mesh displaces its structure, that is corrected in the same way.", "caveats": ["The hcp Co that was compared keeps the crystal's symmetry. In our tests in HSE06, a state of its d orbitals with lower symmetry lay up to 0.11 eV per atom below that, though still above fcc Co."]}, "notes": ["The hcp Co that was compared keeps the crystal's symmetry. In our tests in HSE06, a state of its d orbitals with lower symmetry lay up to 0.11 eV per atom below that, though still above fcc Co."], "caution": "Some of these results are doubtful; see the notes after them.", "structure": {"cell": {"a": 3.645, "c": 24.679}, "sites": [["Co", "3a", 0, 0, 0], ["Cl", "6c", 0, 0, 0.2797]], "relaxed_in": "B3LYP", "starting_structure": "a measured one from the Crystallography Open Database", "before_relaxation": {"space_group": "R-3m", "cell": {"a": 3.543, "c": 17.431}, "sites": [["Co", "3a", 0, 0, 0], ["Cl", "6c", 0, 0, 0.25]]}}, "values": {"volume_Å3_per_atom": 31.55, "density_g_per_cm3": 2.28, "formation_energy_eV_per_atom": -1.214, "band_gap_eV": 4.11, "least_direct_gap_eV": 4.18, "magnetic_order": "antiferromagnetic", "net_spin_moment_μB_per_formula_unit": 0.0, "largest_atomic_spin_moment_μB": 2.66}, "measured": ["Measured at an unlisted temperature: a = 3.543 Å and c = 17.431 Å (Zeitschrift für Kristallographie 88, 136, 1934; COD 1011293). Cells that old were often given in kX units, and so may be 0.2% too short. The relaxed volume is 49.9% larger. In the measured cell, the relaxed fractional coordinates put the farthest atom 0.52 Å from its measured place."], "notes_on_the_results": {"notes": ["Relaxed CoCl₂: space group R-3m, 3 atoms in the primitive cell, 31.55 Å³ per atom, 2.28 g/cm³", "Neighbours: Co has 6 Cl at 2.49 Å [CoCl₆ octahedron, angles 86 to 94°]. Cl has 3 Co at 2.49 Å. The shortest Co–Co distance is 3.64 Å.", "The strongest bonds, judged by their lengths, form layers, and the shortest contact between those is Cl–Cl at 5.96 Å.", "DFT ends in this structure both from the starting structure and from a learned potential's guess. Those two relaxations were in r²SCAN, from whose result B3LYP went on.", "Formation energy: −1.214 eV per atom, from ferromagnetic fcc Co (space group Fm-3m; B3LYP puts this form 191 meV per atom lower than hcp Co) and Cl₂ molecules.", "Magnetism: undecided, since B3LYP can't rank its best parallel and opposed orders. The results here are for the one that is antiferromagnetic, with no net moment. Spins are parallel out to 7.29 Å, and opposed in all of the Co–Co pairs at 8.49 Å and in all at 9.24 Å. The spins form alternating (001) layers, 8.2 Å apart. The moments within atomic spheres, whose radii are about 0.4 of each atom's shortest bond and so grow with it, are Co ±2.66, Cl ±0.12 μB. r²SCAN searched the magnetic orders from ten collinear starts, and its best with opposed spins was then relaxed in B3LYP too. In B3LYP that lies within 0.1 meV per Co of parallel spins, give or take 12 on these k-meshes, which is too little to rank them. The order that can't be ranked against this one has a net moment. r²SCAN favours opposed spins, so an order that wasn't run in B3LYP may lie lower than either. So that difference isn't given as the energy between orders. In r²SCAN itself, the best order with opposed spins lies 0.9 meV per Co below parallel spins.", "r²SCAN had relaxed the crystal to 21.71 Å³ per atom.", "Band gap (B3LYP): 4.11 eV, indirect. The least direct gap is 4.18 eV. That is in the zone of the magnetic cell, which is twice as large as the crystal's primitive cell and folds its bands. On this structure r²SCAN's gap is 1.67 eV, and its least direct gap is 1.74 eV."], "on_the_method": {"caveats": ["Its layers, chains or molecules are all but unbound in this functional, so its volume probably depends on where the relaxation stopped."]}}, "run_times": {"this_calculation": ["r²SCAN single point, 19 runs: from 2 s (3 atoms, 108 k-points, light settings) to 29 s (12 atoms, 32 k-points, spin-polarised, light settings) on 4 vCPUs (Intel Xeon), summing to 3.2 min.", "r²SCAN relaxation, 4 runs (3 atoms, spin-polarised): from 8 s (196 k-points, 2 steps) to 36 s (196 k-points, 11 steps) on 4 vCPUs (Intel Xeon), summing to 83 s.", "r²SCAN relaxation (6 atoms, 392 k-points, spin-polarised, 6 steps): 22 s on 16 vCPUs (Intel Xeon).", "B3LYP single point, 4 runs (spin-polarised): from 11 s (3 atoms, 98 k-points) to 55 s (6 atoms, 49 k-points) on 16 vCPUs (Intel Xeon), summing to 2.1 min.", "PBEsol+U single point, 4 runs (spin-polarised): from 2 s to 3 s (both of those: 6 atoms, 16 k-points) on 4 vCPUs (Intel Xeon), summing to 9 s.", "PBEsol+U search for the lowest filling of the orbitals, 2 runs (spin-polarised, light settings): 4 s (3 atoms, 32 k-points) and 5 s (6 atoms, 16 k-points) on 4 vCPUs (Intel Xeon).", "B3LYP relaxation, 4 runs (spin-polarised): from 18 s (3 atoms, 50 k-points, 2 steps) to 16 min (3 atoms, 98 k-points, 19 steps) on 16 vCPUs (Intel Xeon), summing to 26 min.", "r²SCAN single point with band energies, 3 runs (6 atoms, 200 k-points, spin-polarised): from 13 s (bands at 15 k-points) to 15 s (bands at 33 k-points) on 4 vCPUs (Intel Xeon), summing to 43 s.", "B3LYP single point with band energies (6 atoms, 49 k-points, bands at 4 k-points, spin-polarised): 49 s on 16 vCPUs (Intel Xeon).", "Together these used 8.2 vCPU-hours."]}}